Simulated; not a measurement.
{"formula": "CsGaO2", "space_group": "Pbca", "property": "refractive index and optical absorption", "method": {"name": "r²SCAN by independent particles, moved to HSE06's gap, without excitons, local fields, phonons or spin–orbit coupling", "program": "dft", "known_error": "In our tests on 54 crystals with direct gaps over 1.2 eV, it missed the refractive index measured below the gap by 3% on average, while Abbe numbers were about a quarter too high, and absorption near the edge was often only half the measured."}, "notes": ["The remaining notes are on the crystal's structure and ground state.", "The gap in r²SCAN is typically 20 to 30% too narrow, by our tests."], "caution": "The crystal's structure or ground state is in some doubt; see the notes after the results.", "structure": {"cell": {"a": 5.831, "b": 11.713, "c": 16.663}, "sites": [["Cs", "8c", 0.2102, 0.2436, 0.1871], ["Cs", "8c", 0.2489, 0.0074, 0.5627], ["Ga", "8c", 0.2235, 0.2437, 0.4373], ["Ga", "8c", 0.2466, 0.0041, 0.8121], ["O", "8c", 0.0386, 0.5119, 0.2292], ["O", "8c", 0.0593, 0.7242, 0.0146], ["O", "8c", 0.1979, 0.6069, 0.3889], ["O", "8c", 0.2066, 0.1455, 0.859]], "relaxed_in": "r²SCAN", "starting_structure": "a calculated one from the Materials Cloud three-dimensional crystals database, as copied in the data set Massive Atomic Diversity"}, "values": {"refractive_index_at_long_wavelengths": 1.78, "electronic_permittivity": 3.17, "refractive_index_at_589_nm": 1.81, "refractive_index_at_589_nm_by_polarisation": {"along a": 1.81, "along b": 1.8, "along c": 1.81}, "birefringence_at_long_wavelengths": 0.004, "birefringence_at_589_nm": 0.004, "abbe_number": 42, "onset_of_direct_absorption_at_1_per_μm_eV": 5.14, "onset_above_band_gap_eV": 0.16, "onset_of_direct_absorption_at_10_per_μm_eV": 5.72, "direct_absorption_at_589_nm_per_μm": 0, "efficiency_of_an_ideal_solar_cell_0.5_μm_thick_by_direct_absorption_percent": 0.0}, "ground_state": {"method": "r²SCAN", "program": "dft", "energy_above_hull_meV_per_atom": 12, "magnetic_order": "none"}, "notes_on_the_results": {"notes": ["Every transition is moved up by 1.02 eV, which makes the least direct gap 4.99 eV, as in HSE06. That is also its band gap, to within 0.02 eV.", "The transition across r²SCAN's least direct gap, at Γ, is forbidden or nearly so: its Kane energy 2|p|²/m is under 0.01 eV. The first transition at that point whose mean Kane energy is 1 eV or more lies 0.15 eV higher.", "The polarisations' onsets lie close together: their spread, from where one reaches 1 per μm to where all do, is 0.06 eV.", "Up to 12 eV, the mean ε₂, smoothed by 0.1 eV, has peaks of 3.4 at 6.9 eV, 2.2 at 8.2 eV and 2.8 at 9.5 eV.", "The onsets share the error of HSE06's gap. In our tests on crystals other than halides to which it gave 4 to 6 eV, HSE06 missed 14 measured band gaps by 0.4 eV on average, nearly always too narrow, and 28 edges of absorption by as much, either way.", "The remaining notes are on the crystal's structure and ground state.", "The crystal lies 12 meV per atom above another structure of this formula, one built by analogy with a form of CsCoO₂, in space group Cmce."]}, "run_times": {"this_property": ["HSE06 single point with band energies (64 atoms, 4 k-points, bands at 7 k-points): 78 s on 32 vCPUs (Intel Xeon).", "r²SCAN single point with independent-particle optics (64 atoms, 16 k-points, 8-point k-mesh for the optics, 496 bands, k·p interpolation between the k-points): 2.1 min on 16 vCPUs (Intel Xeon).", "r²SCAN single point with independent-particle optics (64 atoms, 16 k-points, 1 k-point for the optics, 121 empty bands): 37 s on 16 vCPUs (AMD EPYC).", "Together these used 85 vCPU-minutes."]}}